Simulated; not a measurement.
{"material": "ZnO with Ca on 33.3% of the cation sites, stress-free", "series": ["ZnO with 16 X on cation sites, in a cell of 48 formula units, stress-free: the element X changes", "ZnO with n Ca on cation sites, in a cell of 48 formula units, stress-free: the number n changes"], "method": "Plane-wave PAW DFT in our DFT code, with static nuclei, in a neutral periodic cell of 48 formula units, Zn32Ca16O48. Structures were searched with the learned potential PET-MAD, which also proposed the steps, and relaxed on r²SCAN+rVV10's forces at the k-point (¼, ¼, ¼). Values in r²SCAN, PBEsol and LDA are each relaxed again in that functional, on its own lattice, and HSE06's are single points on the r²SCAN+rVV10 structures. Energies, gaps and charges are taken on four k-points that include Γ, after a search for lower electronic states, which also tries spin in the main method, and in the others if the gap is narrow. A gap is between the last filled and the first empty level there, a defect's included. The smooth cutoff is centred at 570 eV, or 510 eV in HSE06. The cell's size and c/a are free, and it keeps its hexagonal or cubic shape. The cations are in one fixed quasi-random arrangement. Coordinations are Hoppe's effective ones, with their weighted bond lengths. The layered structure is the wurtzite's own cell, relaxed with each column's mean buckling held at zero, so it needn't be a minimum. Rock salt and zinc blende have a quasi-random arrangement of their own. Two cells' levels are lined up by the mean electrostatic potential at their O atoms. There is no vibrational, surface or interface energy.", "known_errors": ["The checks against measurements give mean differences, for r²SCAN+rVV10 unless another method is named. Our marks were set beforehand. A value's is in brackets, and changes between compositions or stresses have to be within 50% of their size, with 80% going the right way.", "The lattice constant a, against AlScN and GaScN films: 0.8% off on 13 values (mark 1%); the changes are 31% off; 9 of 9 go the right way. This met our marks.", "The ratio c/a, against AlScN, AlBN, GaScN and ZnMgO films: 0.9% off on 20 values (mark 1.5%); the changes are 33% off; 12 of 12 go the right way. This met our marks.", "The HSE06 gap, against AlScN, AlBN, AlYN and ZnMgO films: 12% off on 13 values (mark 10%); the changes are 39% off; 7 of 8 go the right way. This missed our marks.", "The dopant's share past which rock salt is lower than wurtzite, against where it first appears in films: 33% off on 4 values (mark 25%). This missed our marks. It's 49% against 35 to 40% in AlScN, 37% against 58% in ZnMgO, and 19% against 30% in AlCrN.", "Other dopants weren't checked, nor the effects of vacancies or strain.", "VASP's r²SCAN+rVV10 differs by 1% on 7 energies (of 339 meV per formula unit on average).", "In undoped crystals, on 33 energies (of 350 meV per formula unit on average), the differences from the RPA are 3% for r²SCAN+rVV10, 5% for r²SCAN, 9% for PBEsol, 6% for LDA and 4% for HSE06.", "A doped cell's stress-free phases are searched twice, the second time harder. So a lower form may remain.", "Another quasi-random arrangement of the dopants changed 36 energies between phases by 5% on average, and 27 meV per formula unit at most."], "energy_over_the_wurtzite_phase_meV_per_formula_unit": {"layered hexagonal (held flat)": {"r²SCAN+rVV10": 51.4, "r²SCAN": 60.2, "PBEsol": 59.1, "LDA": 54.5, "HSE06": 69.9, "methods_agree_on_the_sign": "yes"}, "rock salt": {"r²SCAN+rVV10": 4.5, "r²SCAN": 54.0, "PBEsol": 64.1, "LDA": 38.5, "HSE06": 109.1, "methods_agree_on_the_sign": "yes"}, "zinc blende": {"r²SCAN+rVV10": 44.5, "r²SCAN": 43.6, "PBEsol": 37.8, "LDA": 38.9, "HSE06": 45.8, "methods_agree_on_the_sign": "yes"}}, "lowest_of_these": {"r²SCAN+rVV10": "wurtzite", "r²SCAN": "wurtzite", "PBEsol": "wurtzite", "LDA": "wurtzite", "HSE06": "wurtzite"}, "changes": {"from": "ZnO, stress-free", "the layered hexagonal (held flat) phase's energy over the wurtzite phase's, in meV per formula unit": {"r²SCAN+rVV10": -56.2, "r²SCAN": -58.6, "PBEsol": -62.6, "LDA": -69.9, "HSE06": -61.3, "methods_agree_on_the_sign": "yes"}, "the rock salt phase's energy over the wurtzite phase's, in meV per formula unit": {"r²SCAN+rVV10": -147.2, "r²SCAN": -151.9, "PBEsol": -160.1, "LDA": -178.2, "HSE06": -154.3, "methods_agree_on_the_sign": "yes"}, "the zinc blende phase's energy over the wurtzite phase's, in meV per formula unit": {"r²SCAN+rVV10": 27.1, "r²SCAN": 25.6, "PBEsol": 23.8, "LDA": 25.7, "HSE06": 22.9, "methods_agree_on_the_sign": "yes"}, "the wurtzite phase's gap, in eV": {"r²SCAN+rVV10": 0.86, "r²SCAN": 0.85, "PBEsol": 0.9, "LDA": 0.9, "HSE06": 0.74, "methods_agree_on_the_sign": "yes"}, "the wurtzite phase's last filled and first empty levels, in eV": {"HSE06": [-0.73, 0.01]}}, "phases": {"wurtzite": {"search": "PET-MAD relaxed 51 starts, of which 51 kept this phase, and r²SCAN+rVV10 refined 2.", "r²SCAN+rVV10": {"a_A": 3.427, "c_A": 5.187, "c_over_a": 1.514, "mean_u": 0.4009, "least_and_most_buckling_of_a_column_A": [0.27, 0.64], "volume_per_cation_site_A3": 26.37, "by_element": {"Zn": {"coordination": 4.0, "bond_A": 1.984, "bader_charge_e": 1.26}, "Ca": {"coordination": 4.1, "bond_A": 2.224, "bader_charge_e": 1.53}, "O": {"coordination": 3.7, "bond_A": 2.032, "bader_charge_e": -1.35}}}, "r²SCAN": {"a_A": 3.432, "c_A": 5.226}, "PBEsol": {"a_A": 3.416, "c_A": 5.235}, "LDA": {"a_A": 3.376, "c_A": 5.152}, "gap_eV": {"r²SCAN+rVV10": 2.07, "r²SCAN": 2.11, "PBEsol": 1.62, "LDA": 1.71, "HSE06": 3.31}}, "layered hexagonal (held flat)": {"r²SCAN+rVV10": {"a_A": 3.579, "c_A": 4.589, "c_over_a": 1.282, "mean_u": 0.5, "least_and_most_buckling_of_a_column_A": [0.0, 0.0], "volume_per_cation_site_A3": 25.45, "by_element": {"Zn": {"coordination": 4.2, "bond_A": 2.037, "bader_charge_e": 1.28}, "Ca": {"coordination": 4.8, "bond_A": 2.244, "bader_charge_e": 1.52}, "O": {"coordination": 4.2, "bond_A": 2.094, "bader_charge_e": -1.36}}}, "r²SCAN": {"a_A": 3.591, "c_A": 4.613}, "PBEsol": {"a_A": 3.579, "c_A": 4.601}, "LDA": {"a_A": 3.535, "c_A": 4.53}, "gap_eV": {"r²SCAN+rVV10": 2.04, "r²SCAN": 2.09, "PBEsol": 1.58, "LDA": 1.66, "HSE06": 3.24}, "last_filled_and_first_empty_levels'_shifts_from_the_wurtzite_phase_eV": {"HSE06": [0.09, 0.03]}}, "rock salt": {"search": "PET-MAD relaxed 51 starts, of which 51 kept this phase, and r²SCAN+rVV10 refined 4.", "r²SCAN+rVV10": {"a_A": 4.442, "volume_per_cation_site_A3": 21.91, "by_element": {"Zn": {"coordination": 5.6, "bond_A": 2.151, "bader_charge_e": 1.29}, "Ca": {"coordination": 5.8, "bond_A": 2.294, "bader_charge_e": 1.52}, "O": {"coordination": 5.5, "bond_A": 2.191, "bader_charge_e": -1.37}}}, "r²SCAN": {"a_A": 4.459}, "PBEsol": {"a_A": 4.447}, "LDA": {"a_A": 4.389}, "gap_eV": {"r²SCAN+rVV10": 2.42, "r²SCAN": 2.41, "PBEsol": 1.79, "LDA": 1.98, "HSE06": 3.53}, "last_filled_and_first_empty_levels'_shifts_from_the_wurtzite_phase_eV": {"HSE06": [0.15, 0.37]}}, "zinc blende": {"search": "PET-MAD relaxed 51 starts, of which 51 kept this phase, and r²SCAN+rVV10 refined 2.", "r²SCAN+rVV10": {"a_A": 4.732, "volume_per_cation_site_A3": 26.5, "by_element": {"Zn": {"coordination": 4.0, "bond_A": 1.981, "bader_charge_e": 1.25}, "Ca": {"coordination": 4.0, "bond_A": 2.214, "bader_charge_e": 1.52}, "O": {"coordination": 3.7, "bond_A": 2.029, "bader_charge_e": -1.34}}}, "r²SCAN": {"a_A": 4.748}, "PBEsol": {"a_A": 4.736}, "LDA": {"a_A": 4.676}, "gap_eV": {"r²SCAN+rVV10": 2.04, "r²SCAN": 2.08, "PBEsol": 1.59, "LDA": 1.67, "HSE06": 3.29}, "last_filled_and_first_empty_levels'_shifts_from_the_wurtzite_phase_eV": {"HSE06": [-0.03, -0.04]}}}, "r²SCAN+rVV10_structure_of_the_wurtzite_phase": {"cell_A": [[10.28, 0.0, 0.0], [0.0, 11.87, 0.0], [0.0, 0.0, 10.373]], "fractional_positions": {"Zn": "0.0023 0.0162 0.9973; 0.1712 0.2396 0.9986; 0.9983 0.1570 0.2503; 0.9908 0.0114 0.5042; 0.1469 0.2558 0.5014; 0.9927 0.1708 0.7530; 0.1671 0.4121 0.7568; 0.9884 0.6671 0.2606; 0.1559 0.9291 0.2616; 0.9885 0.4923 0.5177; 0.9944 0.6689 0.7398; 0.1589 0.9209 0.7489; 0.3327 0.1697 0.2707; 0.5103 0.4058 0.2695; 0.5145 0.2450 0.4985; 0.3403 0.4984 0.0141; 0.5005 0.7477 0.9961; 0.5180 0.9209 0.2627; 0.5109 0.7472 0.5082; 0.5056 0.9114 0.7447; 0.8315 0.2445 0.9972; 0.6750 0.1581 0.2632; 0.6790 0.9952 0.5080; 0.8315 0.2468 0.5071; 0.6737 0.1620 0.7469; 0.8297 0.4091 0.7501; 0.6561 0.4984 0.9973; 0.8427 0.9193 0.2602; 0.6826 0.5041 0.5066; 0.8261 0.7508 0.5115; 0.6723 0.6684 0.7504; 0.8436 0.9249 0.7425", "Ca": "0.1571 0.4055 0.2260; 0.9932 0.4930 0.9684; 0.1470 0.7624 0.0154; 0.1494 0.7555 0.4834; 0.3360 0.9994 0.0155; 0.5035 0.2632 0.0122; 0.3433 0.9982 0.4815; 0.3252 0.1625 0.7309; 0.5095 0.4185 0.7284; 0.3426 0.6744 0.2369; 0.3269 0.4911 0.4792; 0.3283 0.6709 0.7565; 0.6730 0.0008 0.9954; 0.8302 0.4076 0.2489; 0.8278 0.7587 0.9794; 0.6750 0.6693 0.2464", "O": "0.9992 0.9997 0.1908; 0.1682 0.2197 0.1926; 0.9907 0.1697 0.4422; 0.1341 0.4110 0.4402; 0.0015 0.0117 0.6941; 0.1418 0.2592 0.6926; 0.0009 0.1781 0.9451; 0.1858 0.4057 0.9631; 0.9906 0.5188 0.1829; 0.1502 0.7618 0.2360; 0.9699 0.6500 0.4537; 0.1460 0.9377 0.4471; 0.9981 0.4958 0.7163; 0.1473 0.7605 0.7006; 0.9975 0.6680 0.9261; 0.1551 0.9343 0.9395; 0.3403 0.0002 0.2394; 0.5050 0.2401 0.2297; 0.3284 0.1906 0.4645; 0.5256 0.4105 0.4638; 0.3347 0.9768 0.6976; 0.5171 0.2364 0.6886; 0.3316 0.1717 0.9446; 0.4930 0.4347 0.9397; 0.3499 0.4851 0.2182; 0.5123 0.7746 0.1839; 0.3473 0.6775 0.4560; 0.5304 0.9054 0.4507; 0.3142 0.4934 0.6930; 0.5169 0.7499 0.6982; 0.3316 0.6635 0.9856; 0.5011 0.9016 0.9344; 0.6775 0.9996 0.2116; 0.8345 0.2276 0.1896; 0.6746 0.1581 0.4540; 0.8312 0.4084 0.4634; 0.6717 0.9976 0.7014; 0.8323 0.2490 0.6976; 0.6737 0.1746 0.9359; 0.8060 0.4036 0.9449; 0.6498 0.4894 0.1891; 0.8507 0.7655 0.1945; 0.6708 0.6638 0.4594; 0.8396 0.9131 0.4542; 0.6934 0.5125 0.6959; 0.8316 0.7582 0.7053; 0.6515 0.6571 0.9451; 0.8559 0.9348 0.9298"}}, "run_times": ["one phase's search with PET-MAD, and its r²SCAN+rVV10 relaxations in our DFT code, 6 runs (96 atoms): 77 to 464 s each on 8 vCPUs (AMD EPYC, Intel Xeon).", "one route's r²SCAN+rVV10 relaxations and elastic bands in our DFT code, with starts and steps from PET-MAD (96 atoms): 855 s on 8 vCPUs (Intel Xeon).", "r²SCAN+rVV10 single points in our DFT code, with a search for lower electronic states and Bader charges (96 atoms): 1,780 s on 8 vCPUs (Intel Xeon).", "the phases, bands and saddle relaxed again in r²SCAN, in our DFT code, with steps from PET-MAD (96 atoms): 1,039 s on 8 vCPUs (Intel Xeon).", "r²SCAN single points in our DFT code, with a search for lower electronic states (96 atoms): 141 s on 8 vCPUs (AMD EPYC).", "the phases, bands and saddle relaxed again in PBEsol, in our DFT code, with steps from PET-MAD (96 atoms): 733 s on 8 vCPUs (AMD EPYC).", "PBEsol single points in our DFT code, with a search for lower electronic states (96 atoms): 192 s on 8 vCPUs (AMD EPYC).", "the phases, bands and saddle relaxed again in LDA, in our DFT code, with steps from PET-MAD (96 atoms): 493 s on 8 vCPUs (AMD EPYC).", "LDA single points in our DFT code, with a search for lower electronic states (96 atoms): 145 s on 8 vCPUs (Intel Xeon).", "HSE06 single points in our DFT code, with a search for lower electronic states (96 atoms): 42 s on one H100."]}